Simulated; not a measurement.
{"step": "SiBr2I* → SiBrI* + Br*", "face": "NbSi₂(10-12)", "about": "Part of a network of reactions for the thermal atomic layer deposition of NbSi2 on itself. The slab was cut from the crystal at rev-vdW-DF2's lattice (a = 4.810, c = 6.607 Å), and is 7.6 Å thick, with its lowest 52% of atoms held and Si outermost. In rev-vdW-DF2 it had the lowest surface energy, by only 1 to 3%, of 24 endings of 6 low-index faces that aren't polar, each in its smallest cell, at chemical potentials midway between those of the film's equilibria with its two neighbouring solids. In rev-vdW-DF2's tests of this slab with Cl, CO and an adatom, a finer k-mesh than the energies' moved an energy of adsorption by up to 0.006 eV (0.5%), a wider cell (where the site was the same) by 0.01 eV (1.0%), and more held layers by 0.03 eV (2.5%), where the percentages are of those energies' mean size.", "method": "Plane-wave PAW DFT in our DFT code. rev-vdW-DF2 made the structures and vibrations, from starts that learned potentials proposed, and r²SCAN+rVV10, optB88-vdW and RPBE are single points on those structures. optB88-vdW is close kin to rev-vdW-DF2, so their agreement shows little, and RPBE has no dispersion, so it binds large fragments too weakly. A star marks what is adsorbed. Each fragment is alone in its cell on a clean face, where a film that grows is crowded and rough. Energies are electronic, with no zero-point energy unless they say so. The slab is Nb27Si60, with its lowest 45 atoms held, in a cell of 1.53 nm² by 25 Å, with a dipole correction. Its k-mesh is 2×2 shifted for structures and 3×3 shifted for energies, which are extrapolated from a Gaussian smearing of 0.2 eV. Each energy had a search for lower electronic states. rev-vdW-DF2's also tested for a magnet, and the other methods have spin only where it found one. Wavenumbers are with the slab held still, so by the reduced mass the stretch of a bond to one of its atoms is too low, by up to about half where that atom is much the lighter. Reactants and products are each at their lowest found, and apart, from runs that aren't among those timed here. Atoms count as bonded within 1.22 times the sum of their covalent radii plus 0.1 Å, and hollows of different stacking aren't told apart.", "search": "The learned potential PET-MAD began 18 scans and 40 guesses with the bonds half made, and refined the lowest, which it also tried at 24 other places. Another learned potential climbed from 32 copies of the lowest tops. DFT tried 4 of the lowest paths, and a lower one may exist. Moves between sites and conformers are taken to be faster than the step. One calculator jumped between all these structures, which is the likely cause of any warning on its trajectory's energy.", "known_errors": ["Against 15 barriers of small molecules on Ru, Rh, Ir and NiAl, derived from measurements (three are those of functionals that match molecular beams, one of them RPBE), the mean absolute error was 0.41 eV (46% of the mean size) in rev-vdW-DF2, 0.50 (55%) in r²SCAN+rVV10, 0.35 (39%) in optB88-vdW and 0.16 (18%) in RPBE. On average rev-vdW-DF2 put the 7 from the gas 0.56 eV (77%) too low, the 5 splittings on the surface 0.29 eV (31%) too low and the 3 recombinations 0.28 eV (22%) too high. In rev-vdW-DF2, 29 differences between them of over 0.2 eV (0.87 on average) were 58% off, and 86% had the right sign. So rev-vdW-DF2 missed our pass mark (0.2 eV and 25%, with differences under 50% off and 85% right in sign). RPBE met it. Trends between faces are barely tested. No measured case had a halogen, a precursor or a large ligand, or was on Mo or a silicide.", "A random 162 steps were searched again on PET-MAD alone, about three times as hard and from another seed. In rev-vdW-DF2 its top was over 0.1 eV lower (about 14% of a typical barrier) in 24, and that much higher in 11. Only 10 of the lower ones were converged saddles that lead to the products, and those were at most 0.5 eV lower.", "As a test of the program alone, VASP made r²SCAN+rVV10 single points on the same structures for 1099 steps of smaller fragments without spin. Its barriers differed from our DFT code's by a mean 0.004 eV (0.6% of their mean size), and by at most 0.03."], "outcome": "The top is a saddle that was converged on DFT's forces, with a negative curvature along its mode. DFT relaxations from its two sides gave the structures before and after it. Those could stop at 0.05 eV/Å, so either may be a shelf and no true minimum.", "top_above_the_reactants_eV": {"rev-vdW-DF2": 0.25, "r²SCAN+rVV10": 0.26, "optB88-vdW": 0.29, "RPBE": 0.29, "range": "0.04 eV, 15% of their mean size (0.04 eV without RPBE)"}, "reaction_energy_eV": {"rev-vdW-DF2": -0.42, "r²SCAN+rVV10": -0.53, "optB88-vdW": -0.35, "RPBE": -0.35, "range": "0.18 eV, 44% of their mean size (0.18 eV without RPBE)", "signs": "agree"}, "rates": {"about": "By transition-state theory, at kT/h over the highest in free energy of the top and the two sides, with no tunnelling, diffusion or count of equivalent paths. Where two fragments meet, a constant is per site, and is to be multiplied by both coverages. The adsorbate's atoms vibrate harmonically on a rigid slab, with imaginary modes and those under 50 cm⁻¹ raised to that, which understates the entropy of what is loosely bound.", "°C": [200, 300, 400], "forward": {"rev-vdW-DF2_zero_point_change_to_the_top_eV": -0.01, "rev-vdW-DF2_prefactor_over_the_top_at_300_°C_per_s": "2.4e+12", "log10_rate_constant_per_s": {"rev-vdW-DF2": [9.8, 10.3, 10.6], "r²SCAN+rVV10": [9.7, 10.2, 10.6], "optB88-vdW": [9.4, 9.9, 10.3], "RPBE": [9.4, 10.0, 10.3], "range": [0.4, 0.4, 0.3], "range_without_RPBE": [0.4, 0.4, 0.3]}}, "backward": {"rev-vdW-DF2_zero_point_change_to_the_top_eV": -0.01, "rev-vdW-DF2_prefactor_over_the_top_at_300_°C_per_s": "2.7e+12", "log10_rate_constant_per_s": {"rev-vdW-DF2": [5.4, 6.6, 7.5], "r²SCAN+rVV10": [4.1, 5.6, 6.6], "optB88-vdW": [5.7, 6.9, 7.7], "RPBE": [5.7, 6.9, 7.7], "range": [1.6, 1.3, 1.1], "range_without_RPBE": [1.6, 1.3, 1.1]}}}, "in_rev-vdW-DF2": {"apart": {"SiBr2I*": "Si to 1 Nb; I to 1 Nb and 1 Si", "Br*": "Br to 1 Nb and 1 Si", "SiBrI*": "Si to 1 Nb and 1 Si; I to 1 Nb"}, "along_the_path": {"before": {"eV_against_the_top_on_the_structures_mesh": -0.23, "parting_Si2–Br3_Å": 2.29, "bonded": "Si to 1 Nb; I to 1 Nb and 1 Si"}, "top": {"eV_against_the_top_on_the_structures_mesh": 0.0, "parting_Si2–Br3_Å": 2.71, "bonded": "Si to 1 Nb and 1 Si; Br to 1 Si; I to 1 Nb and 1 Si"}, "after": {"eV_against_the_top_on_the_structures_mesh": -0.64, "parting_Si2–Br3_Å": 4.19, "bonded": "Si to 1 Nb and 1 Si; Br to 1 Nb and 1 Si; I to 1 Nb"}}, "at_the_top": {"bonds_to_the_slab_Å": {"Si2–Nb(s)": [2.51], "Si2–Si(s)": [2.87], "Br3–Si(s)": [2.48], "I4–Si(s)": [3.01], "I4–Nb(s)": [3.09]}, "own_bonds_Å": {"Br1–Si2": 2.25, "Si2–Br3": 2.71, "Si2–I4": 2.64}, "bader_charge_e": -0.59, "bader_charges_e": {"Br1": -0.62, "Si2": 0.89, "Br3": -0.52, "I4": -0.34}, "work_function_eV": {"clean": 4.98, "with_it": 4.86}, "d_band_centre_of_the_bonded_atoms_when_clean_eV": 0.62, "largest_move_of_a_slab_atom_Å": 0.16, "wavenumbers_cm-1": "68i 30 40 41 64 72 86 106 125 171 260 428", "structure_Å": "Br1 0.00 0.00 3.61; Si2 0.12 1.14 1.68; Br3 1.97 3.00 2.38; I4 -1.65 3.08 1.89; Nb(s) 0.52 0.59 -0.74; Si(s) 1.49 2.97 -0.06; Nb(s) -0.90 3.53 -1.08; Si(s) -3.41 2.41 -0.46"}}, "run_times": ["a search for a fragment's poses with the learned potential PET-MAD (91 atoms): 509 s on 16 vCPUs (AMD EPYC).", "a search for a step's saddles with the learned potential PET-MAD (91 atoms): 1,374 s on 16 vCPUs (AMD EPYC).", "rev-vdW-DF2 search for a saddle and its ends in our DFT code, with the learned potential PET-MAD choosing the steps, 2 runs (91 atoms): 625 to 686 s each on 16 vCPUs (AMD EPYC).", "rev-vdW-DF2 relaxation of a slab in our DFT code (87 atoms): 33 s on 16 vCPUs (AMD EPYC).", "rev-vdW-DF2 single point on a slab in our DFT code, with a search for lower electronic states, 3 runs (87 to 91 atoms): 16 to 225 s each on 16 vCPUs (AMD EPYC).", "r²SCAN+rVV10 single point on a slab in our DFT code, with a search for lower electronic states, 2 runs (87 to 91 atoms): 89 to 387 s each on 16 vCPUs (AMD EPYC, Intel Xeon).", "optB88-vdW single point on a slab in our DFT code, with a search for lower electronic states, 2 runs (87 to 91 atoms): 44 to 48 s each on 16 vCPUs (AMD EPYC).", "RPBE single point on a slab in our DFT code, with a search for lower electronic states, 2 runs (87 to 91 atoms): 24 to 121 s each on 16 vCPUs (AMD EPYC, Intel Xeon).", "searches for saddles and their ends with a learned potential, and not DFT (91 atoms): 25 s on one shared H100.", "rev-vdW-DF2 force constants of an adsorbate by finite differences in our DFT code (91 atoms): 627 s on 16 vCPUs (Intel Xeon)."]}